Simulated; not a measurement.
{"formula": "Rb2NaAuF6", "space_group": "I4/m", "property": "Mössbauer parameters", "of": {"nucleus": "197Au"}, "method": {"name": "r²SCAN", "program": "dft", "known_error": "Those of linear gold(I) were 11 to 38% too small, and those of square-planar gold(III) up to 1.9 mm/s off, most of all where the measured one is near zero."}, "notes": ["Spin–orbit coupling is left out, which can move the gradients at and beside Au. In our tests it moved some heavy elements' by next to nothing, and Bi's in Bi₂Se₃ by over half.", "The remaining notes are on the crystal's structure and ground state.", "In our tests on compounds of Rh, Ir, Pd, Pt or Au with oxygen or a halogen, the gap in r²SCAN was typically 30 to 50% narrower than HSE06's, which may itself be too wide."], "structure": {"cell": {"a": 5.81, "c": 9.942}, "sites": [["Rb", "4d", 0, 0.5, 0.25], ["Na", "2a", 0, 0, 0], ["Au", "2b", 0, 0, 0.5], ["F", "4e", 0, 0, 0.2237], ["F", "8h", 0.2146, 0.3275, 0]], "relaxed_in": "r²SCAN", "starting_structure": "a calculated one from the Open Quantum Materials Database"}, "values": {"sites": {"Au": {"isomer_shift_mm_per_s": null, "quadrupole_splitting_mm_per_s": -3.96, "Vzz_1e21_V_per_m2": -37.3, "asymmetry": 0, "Vzz_axis": "along c"}}}, "ground_state": {"method": "r²SCAN", "program": "dft", "energy_above_hull_meV_per_atom": 16, "magnetic_order": "none"}, "notes_on_the_results": {"notes": ["The parameters are for atoms at rest. Velocities are for the γ ray of 77.3 keV. The splitting has the sign of eQVzz, for the ground level's tabulated quadrupole moment Q of +547 mb (Stone, IAEA, INDC(NDS)-0833, 2021).", "At Au the isomer shift comes out as −1.19 mm/s.", "By Löwdin's projections in the DFT code, Au's d orbitals hold 8.82 electrons, and dxy + dx²−y² − (dxz + dyz)/2 − dz² is −0.94, with z along the axis of Vzz. These counts move charge from anions to cations, so they compare only between sites with like neighbours, and to about 0.03 electron. A positive imbalance makes Vzz more positive, but uneven p orbitals, which aren't counted, often outweigh it.", "The isomer shift is against a source in Pt, from the density at the nucleus by a straight line that is fitted to the measured shifts of 12 sites. It misses those by nearly a fifth of their range, so the shift isn't given as a value."]}, "run_times": {"this_property": ["r²SCAN single point with electric field gradients (10 atoms, 245 k-points): 30 s on 4 vCPUs (Intel Xeon).", "r²SCAN single point (10 atoms, 245 k-points): 12 s on 4 vCPUs (Intel Xeon).", "Together these used 2.8 vCPU-minutes."]}}